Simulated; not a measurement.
{"formula": "Ba3TeO6", "space_group": "R-3", "property": "refractive index and optical absorption", "method": {"name": "r²SCAN by independent particles, moved to HSE06's gap, without excitons, local fields, phonons or spin–orbit coupling", "program": "dft", "known_error": "In our tests on 54 crystals with direct gaps over 1.2 eV, it missed the refractive index measured below the gap by 3% on average, while Abbe numbers were about a quarter too high, and absorption near the edge was often only half the measured."}, "notes": ["If p, d or f levels of Te form a band edge, spin–orbit coupling mixes them, which can brighten a weak or forbidden transition, though not one that parity forbids.", "The remaining notes are on the crystal's structure and ground state.", "The gap in r²SCAN is typically 20 to 30% too narrow, by our tests."], "caution": "The crystal's structure or ground state is in some doubt; see the notes after the results.", "values": {"refractive_index_at_long_wavelengths": 1.82, "electronic_permittivity": 3.32, "refractive_index_at_589_nm": 1.85, "refractive_index_at_589_nm_by_polarisation": {"across c": 1.86, "along c": 1.84}, "birefringence_at_long_wavelengths": 0.013, "birefringence_at_589_nm": 0.013, "abbe_number": 40, "onset_of_direct_absorption_at_1_per_μm_eV": 4.94, "onset_above_band_gap_eV": 0.59, "onset_of_direct_absorption_at_10_per_μm_eV": 5.52, "direct_absorption_at_589_nm_per_μm": 0, "efficiency_of_an_ideal_solar_cell_0.5_μm_thick_by_direct_absorption_percent": 0.0}, "structure": {"cell": {"a": 10.361, "c": 12.096}, "sites": [["Ba", "18f", 0.0352, 0.2686, 0.211], ["Te", "3a", 0, 0, 0], ["Te", "3b", 0, 0, 0.5], ["O", "18f", 0.0237, 0.1635, 0.9062], ["O", "18f", 0.0223, 0.1671, 0.4102]], "relaxed_in": "r²SCAN", "starting_structure": "a calculated one from the Alexandria database"}, "ground_state": {"method": "r²SCAN", "program": "dft", "energy_above_hull_meV_per_atom": 82, "magnetic_order": "none"}, "notes_on_the_results": {"notes": ["Every transition is moved up by 1.04 eV, which makes the least direct gap 4.41 eV, as in HSE06. The band gap in HSE06 is 4.35 eV, and without phonons nothing is absorbed between the two.", "The transition across r²SCAN's least direct gap, at Γ, is forbidden or nearly so: its Kane energy 2|p|²/m is under 0.01 eV. The first transition at that point whose mean Kane energy is 1 eV or more lies 0.81 eV higher.", "Direct absorption that is under 1 per μm, but can still matter in a thick piece, begins at the least direct gap of 4.41 eV.", "The polarisations' onsets lie close together: their spread, from where one reaches 1 per μm to where all do, is 0.05 eV.", "Up to 11 eV, the mean ε₂, smoothed by 0.1 eV, has a peak of 5.0 at 9.8 eV.", "The onsets share the error of HSE06's gap. In our tests on crystals other than halides to which it gave 4 to 6 eV, HSE06 missed 14 measured band gaps by 0.4 eV on average, nearly always too narrow, and 28 edges of absorption by as much, either way.", "The remaining notes are on the crystal's structure and ground state.", "The crystal lies 82 meV per atom above another structure of this formula, one built by analogy with a form of Sr₃TeO₆, in space group P-1."]}, "run_times": {"this_property": ["HSE06 single point with band energies (20 atoms, 3×3×3 k-mesh, bands at 3 k-points): 45 s on 16 vCPUs (Intel Xeon).", "r²SCAN single point with independent-particle optics (20 atoms, 54 k-points, 186 bands, k·p interpolation between the k-points): 2.0 min on 4 vCPUs (Intel Xeon).", "r²SCAN single point with independent-particle optics (20 atoms, 54 k-points, 1 k-point for the optics, 66 empty bands): 43 s on 4 vCPUs (Intel Xeon).", "Together these used 23 vCPU-minutes."]}}